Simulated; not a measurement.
{"formula": "Y3MnO7", "space_group": "C222_1", "property": "dielectric response", "method": {"name": "r²SCAN+U (U = 1.7 eV on Mn) finite displacements for the vibrations and the Born charges, by forces and Berry phases, and HSE06 perturbation theory for the electronic permittivity, at 0 K, in its magnetic order", "program": "dft", "known_error": "In our tests of this method on magnetic insulators in which HSE06 gave a value, most of them with a U, the electronic permittivity was typically 5% from the measured one (12 crystals, whose mean errors reached 10%), and the static one typically 7% (15, many measured at room temperature, whose mean errors reached 21%)."}, "notes": ["Perturbation theory here doesn't take r²SCAN with spin, so the electronic permittivity is HSE06's, on the same structure.", "The indices and the reflectance, at normal incidence, hold well below the gap and above the vibrations, and the polarisability is by Clausius and Mossotti's relation. A single permittivity is a mean over directions, and the single index and the reflectance follow from the mean electronic permittivity. The principal indices are listed lowest first, and the birefringence is their spread.", "Tensors have x along a and y in the plane of a and b, and a Born tensor is that of the atom at its site's listed position, with a row for each direction of the field. An element's sites are numbered in the structure's order.", "The listed frequencies are harmonic, at Γ and transverse, with each degenerate set given once. Stability away from Γ wasn't calculated.", "The static permittivity is for a cell that keeps its shape, so it leaves out any part from a piezoelectric strain.", "The remaining notes are on the crystal's structure and ground state.", "In our tests on oxides, the gap in r²SCAN with a U missed measured ones by 0.5 eV on average, and was about as often too wide as too narrow.", "r²SCAN+U can choose the wrong magnetic order, or give one to a crystal that really has none."], "caution": "Some of these results are doubtful; see the notes after them.", "structure": {"cell": {"a": 7.492, "b": 10.093, "c": 7.325}, "sites": [["Y", "4a", 0.0325, 0, 0], ["Y", "8c", 0.2286, 0.2727, 0.7555], ["Mn", "4a", 0.488, 0, 0], ["O", "4b", 0, 0.1347, 0.25], ["O", "4b", 0, 0.5637, 0.25], ["O", "4b", 0, 0.8623, 0.25], ["O", "8c", 0.1897, 0.3884, 0.0324], ["O", "8c", 0.1991, 0.3751, 0.4752]], "relaxed_in": "r²SCAN+U (U = 1.7 eV on Mn)", "starting_structure": "a calculated one from the Alexandria database"}, "values": {"static_permittivity": 18.1, "electronic_permittivity": 5.13, "ionic_permittivity": 13.0, "refractive_index": 2.27, "principal_refractive_indices": [2.163, 2.198, 2.427], "birefringence": 0.265, "reflectance_below_the_gap": 0.15, "electronic_polarisability_Å3_per_formula_unit": 19.2, "static_permittivity_tensor": [[20.0, 0, 0], [0, 17.7, 0], [0, 0, 16.5]], "electronic_permittivity_tensor": [[4.68, 0, 0], [0, 5.89, 0], [0, 0, 4.83]], "born_charges_e": [{"site": "Y1", "mean": 3.67, "tensor": [[3.94, 0, 0], [0, 2.87, 0.5], [0, 0.06, 4.2]]}, {"site": "Y2", "mean": 4.15, "tensor": [[3.83, -0.11, 0.43], [-0.28, 5.14, 1.19], [0.02, -0.23, 3.47]]}, {"site": "Mn", "mean": 3.84, "tensor": [[5.32, 0, 0], [0, 1.49, 0.78], [0, 2.2, 4.72]]}, {"site": "O1", "mean": -2.68, "tensor": [[-3.05, 0, 0.27], [0, -2.49, 0], [0.22, 0, -2.51]]}, {"site": "O2", "mean": -2.27, "tensor": [[-1.37, 0, 0.02], [0, -1.36, 0], [-0.25, 0, -4.08]]}, {"site": "O3", "mean": -2.78, "tensor": [[-2.86, 0, 0.27], [0, -3.01, 0], [0.09, 0, -2.46]]}, {"site": "O4", "mean": -1.58, "tensor": [[-2.08, 0.46, -0.08], [0.61, -1.25, -0.38], [-0.17, -0.11, -1.42]]}, {"site": "O5", "mean": -2.46, "tensor": [[-2.74, 1.0, 0.13], [1.08, -2.64, 0], [0.26, -0.17, -1.99]]}], "infrared_active_frequencies_cm-1": [87, 97, 102, 130, 149, 169, 169, 178, 184, 190, 214, 216, 218, 221, 239, 245, 256, 262, 277, 280, 305, 319, 334, 334, 338, 357, 360, 382, 383, 386, 392, 425, 433, 436, 440, 470, 480, 498, 503, 511, 519, 521, 548, 554, 563, 581, 599, 605, 683], "permittivity_that_each_adds": [0.0, 0.17, 0.64, 0.01, 0.0, 0.4, 1.7, 0.01, 0.08, 0.91, 0.02, 0.74, 0.05, 0.56, 0.01, 0.07, 0.38, 0.21, 0.1, 0.03, 1.44, 0.01, 0.05, 0.18, 1.1, 0.16, 1.0, 0.11, 0.41, 0.02, 0.0, 1.1, 0.07, 0.01, 0.29, 0.28, 0.0, 0.18, 0.07, 0.1, 0.05, 0.0, 0.0, 0.0, 0.06, 0.1, 0.05, 0.0, 0.01], "other_optical_frequencies_cm-1": [112, 132, 171, 218, 246, 303, 332, 362, 394, 415, 455, 530, 552, 643], "highest_polar_longitudinal_frequency_cm-1": 706}, "ground_state": {"method": "r²SCAN+U", "program": "dft", "energy_above_hull_meV_per_atom": 83, "magnetic_order": "ferromagnetic", "kind_of_order_is_decided_in_this_method": false}, "notes_on_the_results": {"notes": ["Of the 13.0 that the ions add to the mean permittivity, 1.70 comes from the vibration at 169 cm⁻¹ (kinetic energy 56% Y and 41% O), 1.44 from that at 305 cm⁻¹ (85% O and 12% Y) and 1.10 from that at 338 cm⁻¹ (83% O and 13% Y). The lowest vibration that adds 0.1 or more is at 97 cm⁻¹ (53% Y and 46% O), and adds 0.17. The polar vibrations' mean frequency, weighted by what each adds and taken over inverse squares, is 218 cm⁻¹.", "The lowest optical vibration's kinetic energy is 63% O and 36% Y, and the highest one's 99% O.", "Where the gap without exact exchange is narrow or closed, as it is here, HSE06's electronic permittivity can be far off.", "A comparison in PBEsol, with a U of 3.9 eV on Mn, on the crystal relaxed again, gave no result. In PBEsol+U the crystal has no gap, so it screens a steady field completely. That relaxation, and any run in PBEsol with phonons or Berry phases, count in this record's times, but not in its values.", "The remaining notes are on the crystal's structure and ground state.", "The magnetic order is undecided, since the lowest states are too close to rank with confidence.", "The gap depends on the order: in r²SCAN+U and on the same k-points, another state, with opposed spins and no net moment, has a gap that is 0.22 eV wider."]}, "run_times": {"this_property": ["r²SCAN+U finite-difference Γ-point phonons with their ground state (22 atoms, 144 k-points, spin-polarised): 21 min on 16 vCPUs (Intel Xeon).", "r²SCAN+U single point with Berry-phase polarisation, 37 runs (22 atoms, 180 k-points, spin-polarised): 16 s to 1.7 min each on 16 vCPUs, summing to 33 min.", "HSE06 single point (22 atoms, 36 k-points, spin-polarised): 3.6 min on 16 vCPUs (AMD EPYC).", "HSE06 DFPT permittivity and Born charges with their ground state (22 atoms, 36 k-points, further k-points of its own for the field's response, spin-polarised): 7.0 min on 32 vCPUs (Intel Xeon).", "PBEsol+U single point, 12 runs (22 atoms, spin-polarised): from 21 s (3×3×3 k-mesh, light settings) to 46 s (36 k-points) on 4 vCPUs (Intel Xeon), summing to 6.7 min.", "PBEsol+U single point (22 atoms, 384 k-points, spin-polarised): 52 s on 16 vCPUs (Intel Xeon).", "PBEsol+U search for the lowest filling of the orbitals, 2 runs (22 atoms, 8 k-points, spin-polarised, light settings): 18 to 33 s each on 4 vCPUs (Intel Xeon).", "PBEsol+U relaxation, 4 runs (22 atoms, spin-polarised): from 36 s (384 k-points, 2 steps) to 90 s (144 k-points, 11 steps) on 16 vCPUs, summing to 3.5 min.", "PBEsol+U single point with band energies, 2 runs (22 atoms, 384 k-points, spin-polarised): 41 s (bands at 16 k-points) and 1.7 min (bands at 172 k-points) on 16 vCPUs (Intel Xeon).", "Together these used 21 vCPU-hours."]}}